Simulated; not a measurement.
{"formula": "Rh2O3", "space_group": "Pbcn", "property": "point defect", "of": {"defect": "Ho on Rh's site"}, "method": {"name": "DD-RSH-CAM supercell at one k-point, with the atoms held where r²SCAN left them after a search in PBEsol, and corrected for its size, with the 4f electrons of Ho held in the core, as many as Ho³⁺ has", "program": "VASP 6.6.1, with our DFT code for the band gap and the permittivities, and pydefect 0.10.1 for the correction", "known_error": "This sort of defect wasn't checked systematically, but donors' levels deeper than 0.1 eV were 0.4 eV from measured ones on average, and anion vacancies' 0.2 eV; any level at which the 4f shell of Ho gains or loses an electron is missing, and so is any charge that needs one."}, "notes": ["Charges from +2 to −2 were calculated, in a supercell of 80 atoms whose images lie 10.4 Å apart. There, at one mean-value k-point, away from Γ, VASP relaxed 15 defect structures with PBEsol, and then, with r²SCAN, the best at each charge that the defect held. A relaxation stops, often at its first step in the second functional, once it is predicted to gain under 4 meV more in the first or 8 meV in the second, and that gain is counted. One that runs out of steps may have up to 50 meV left. The size correction (after Kumagai and Oba) uses a static permittivity of 15.7 to 18.1 by axis.", "The 4f electrons of Ho are held in the core, so any band edge, level or trapping that they would bring is left out.", "An electron that might trap itself beside it wasn't sought. Only the nearest neighbours are listed, so longer bonds may be left out.", "The remaining notes are on the crystal's structure and ground state.", "The measured crystal that matches it was made under high pressure, and may be only metastable at normal pressure."], "caution": "Some of these results are doubtful; see the notes after them.", "values": {"host_band_gap_eV": 2.55, "stable_charges": [0], "transition_levels": []}, "structure": {"cell": {"a": 7.265, "b": 5.183, "c": 5.389}, "sites": [["Rh", "8d", 0.1063, 0.2497, 0.0308], ["O", "4c", 0, 0.5511, 0.25], ["O", "8d", 0.1512, 0.1062, 0.3872]], "relaxed_in": "r²SCAN", "starting_structure": "a measured one from the Crystallography Open Database"}, "ground_state": {"method": "r²SCAN", "program": "our DFT code", "energy_above_hull_meV_per_atom": 0, "magnetic_order": "none"}, "notes_on_the_results": {"notes": ["VASP then ran DD-RSH-CAM on two of the defect's structures and on the perfect cell, with the atoms held. Those are the states that were stable in r²SCAN or might become so, and the hybrid hasn't tested any other charge. The valence-band top is the perfect cell's highest level, moved by r²SCAN's step from its k-point to the true top, and the gap of 2.5 eV is DD-RSH-CAM's by our DFT code. DD-RSH-CAM's share of exact exchange falls from 100% at short range to 7% at long range, which is the inverse of the crystal's electronic permittivity, and is half way between at 0.3 Å. Where a band edge is made of d levels whose shell isn't full, DD-RSH-CAM's gap can be far too wide: by 1 to 3 eV in the monoxides from MnO to NiO (Liu et al., 2020, J. Phys.: Condens. Matter 32, 015502). In our tests it is 0.7 eV too wide in TiO₂, whose shell is empty, and in LiCoO₂, whose cobalt has no moment, it is 6.5 eV where HSE06 gives 4.2.", "A carrier is widely spread in the hybrid. In so small a cell its exchange with itself and the size correction then make its level too deep, so that isn't settled.", "A charge of +1 isn't counted, since its last carriers are probably the band's own, which only so small a cell holds near the defect.", "As the Fermi level rises through the gap, the defect's charge seems to go from +1 to 0. (+1/0) isn't settled, and came out 0.02 eV above the valence-band top and 2.53 eV below the conduction-band bottom. No negative state was found to be stable in the gap.", "Counting from the valence-band top, the study from r²SCAN's energies, in HSE06's gap of 2.5 eV, has no level in the gap.", "At a charge of 0, it has 6 O at 2.13 to 2.32 Å, where Rh had 6 O at 1.99 to 2.11 Å. At a charge of +1, with one unpaired electron, it has 6 O at 2.13 to 2.32 Å, where Rh had 6 O at 1.99 to 2.11 Å, and lies 0.3 Å off the site.", "At a charge of +1 a carrier has a wide orbital, which in so small a cell gains up to 0.14 eV too much by exchange with itself, so it may be bound that much less.", "The remaining notes are on the crystal's structure and ground state.", "In our tests on compounds of Rh, Ir, Pd, Pt or Au with oxygen or a halogen, so narrow a gap in r²SCAN was typically 45 to 65% narrower than HSE06's, which may itself be too wide."]}, "run_times": {"this_property": ["Our DFT code, r²SCAN DFPT permittivity and Born charges with their ground state (20 atoms, 120 k-points, further k-points of its own for the field's response): 22 s on 16 vCPUs (AMD EPYC).", "Our DFT code, RPA@r²SCAN dielectric matrix at one q-point with its ground state (20 atoms, 4 k-points, 847 empty bands, 150 eV screening cutoff): 30 s on 16 vCPUs (AMD EPYC).", "Our DFT code, DD-RSH-CAM single point (20 atoms, 90 k-points): 87 s on 16 vCPUs (AMD EPYC).", "Our DFT code, DD-RSH-CAM's screened stand-in single point with band energies (20 atoms, 90 k-points, bands at 4 k-points): 3.4 min on 16 vCPUs (AMD EPYC).", "Our DFT code, r²SCAN single point (20 atoms, 54 k-points): 7 s on 4 vCPUs (AMD EPYC).", "Our DFT code, HSE06 single point with band energies (20 atoms, 90 k-points, bands at 4 k-points): 3.0 min on 16 vCPUs (AMD EPYC).", "Our DFT code, r²SCAN single point with band energies (20 atoms, 96 k-points, bands at 4 k-points): 13 s on 4 vCPUs (AMD EPYC).", "Our DFT code, r²SCAN DFPT Γ-point phonons, permittivity and Born charges with their ground state (20 atoms, 120 k-points, further k-points of its own for the field's response): 73 s on 16 vCPUs (AMD EPYC).", "pydefect, finite-size charge corrections, 14 runs: 2 to 3 s each on 4 vCPUs (AMD EPYC), summing to 31 s.", "Its runs, timed or not, include those on the perfect crystal, and the semilocal search for the defect's structures."]}}